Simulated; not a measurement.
{"formula": "TiNi3", "space_group": "P6_3/mmc", "property": "relaxed structure and ground state", "method": {"name": "vdW-DF-cx", "program": "VASP 6.6.1", "in_general": "The crystal is relaxed with density functional theory in VASP, a plane-wave PAW code, using vdW-DF-cx, a nonlocal van der Waals functional, with spin. DFT starts from a learned potential's guess (PET-MAD or PET-OMat) where that lies near the starting structure, and from the starting structure too where the guess goes far. A few collinear magnetic orders are tried wherever a moment survives, and the relaxation keeps the starting symmetry unless such an order lowers it. All this is at 0 K, for perfectly ordered crystals, without zero-point energy, spin–orbit coupling or a Hubbard U. VASP gives the energies, forces and stresses, and our own optimiser moves the atoms and the cell, with the stress corrected for the finite cutoff."}, "structure": {"cell": {"a": 5.042, "c": 8.232}, "sites": [["Ti", "2a", 0, 0, 0], ["Ti", "2c", "1/3", "2/3", 0.25], ["Ni", "6g", 0.5, 0, 0], ["Ni", "6h", 0.8283, 0.6566, 0.25]], "relaxed_in": "vdW-DF-cx", "starting_structure": "a measured one from the Crystallography Open Database", "before_relaxation": {"space_group": "P6_3/mmc", "cell": {"a": 5.096, "c": 8.304}, "sites": [["Ti", "2a", 0, 0, 0], ["Ti", "2c", "1/3", "2/3", 0.25], ["Ni", "6g", 0.5, 0, 0], ["Ni", "6h", 0.8334, 0.6668, 0.25]]}}, "values": {"volume_Å3_per_atom": 11.33, "density_g_per_cm3": 8.21, "formation_energy_eV_per_atom": -0.515, "band_gap_eV": 0.0, "magnetic_order": "none"}, "measured": ["Measured at an unlisted temperature: a = 5.096 Å and c = 8.304 Å (Zeitschrift für Kristallographie 101, 78, 1939; COD 1010452). Cells that old were often given in kX units, and so may be 0.2% too short. The relaxed volume is 3.0% smaller. In the measured cell, the relaxed fractional coordinates put every atom within 0.05 Å of its measured place."], "notes_on_the_results": {"notes": ["Relaxed TiNi₃: space group P6_3/mmc, 16 atoms in the primitive cell, 11.33 Å³ per atom, 8.21 g/cm³", "Neighbours: Ti1 has 12 Ni (6 at 2.52 and 6 at 2.55 Å) [cuboctahedron]. Ti2 has 12 Ni at 2.52 Å [anticuboctahedron]. Ni1 has 8 Ni (4 at 2.51 and 4 at 2.52 Å) and 4 Ti at 2.52 Å [cuboctahedron]. Ni2 has 8 Ni (2 at 2.44, 4 at 2.51 and 2 at 2.60 Å) and 4 Ti (2 at 2.52 and 2 at 2.55 Å) [anticuboctahedron]. The shortest Ti–Ti distance is 3.57 Å.", "Formation energy: −0.515 eV per atom, from ω-Ti (space group P6/mmm; vdW-DF-cx puts this form 14 meV per atom lower than hcp Ti) and ferromagnetic fcc Ni (space group Fm-3m).", "Magnetism: no moments. No lower state came from starting with parallel spins.", "Band gap (vdW-DF-cx): none, as the valence and conduction bands overlap, by at least 0.62 eV. The density of states at the Fermi level, averaged over about 0.1 eV, is 0.19 per eV per atom."]}, "run_times": {"this_calculation": ["VASP, vdW-DF-cx single point, 5 runs (16 atoms): from 3.4 min (48 k-points, spin-polarised, light settings) to 6.2 min (196 k-points, light settings) on 32 vCPUs, summing to 27 min.", "The learned potential PET-OMat, finite-difference Hessian to precondition DFT's relaxation, 2 runs (16 atoms): 8 to 11 s each on 4 vCPUs.", "VASP, vdW-DF-cx relaxation, 2 runs (16 atoms): 16 min (144 k-points, 3 steps) and 18 min (320 k-points, 5 steps) on 32 vCPUs (AMD EPYC).", "VASP, vdW-DF-cx single point with band energies (16 atoms, 320 k-points, bands at 309 k-points): 30 min on 32 vCPUs (AMD EPYC).", "Together these used 49 vCPU-hours."]}}